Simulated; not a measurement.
{"formula": "FeIr6Ga5", "space_group": "Immm", "property": "a calculation that gave no result", "of": {"calculation": "magnetocrystalline anisotropy", "settings": {"functional": "r2SCAN", "self-consistent": false}}, "method": {"name": "magnetocrystalline anisotropy, for the crystal as relaxed in r²SCAN", "program": "dft"}, "notes": ["The remaining notes are on the crystal's structure and ground state.", "r²SCAN puts the magnetic metals Cr, Fe and Co too low in energy beside many of their compounds, so one that has been made can seem unstable, most of all where that element is among its competing phases.", "r²SCAN can give a metal moments that are too large, or that the real one lacks, and can choose the wrong order."], "structure": {"cell": {"a": 4.275, "b": 6.027, "c": 12.827}, "sites": [["Fe", "2a", 0, 0, 0], ["Ir", "4h", 0, 0.2478, 0.5], ["Ir", "8l", 0, 0.2514, 0.1676], ["Ga", "2d", 0.5, 0, 0.5], ["Ga", "4i", 0, 0, 0.3327], ["Ga", "4j", 0.5, 0, 0.1634]], "relaxed_in": "r²SCAN", "starting_structure": "a calculated one from the Alexandria database"}, "ground_state": {"method": "r²SCAN", "program": "dft", "energy_above_hull_meV_per_atom": 7, "magnetic_order": "ferromagnetic"}, "notes_on_the_results": {"notes": ["The anisotropy is not settled, since the finest k-mesh gives K = 1.30 MJ/m³, but only to within about 0.62. Spin–orbit coupling is added to the collinear state by second variation. In r²SCAN the spin moments within atomic spheres are Fe 3.38, Ir1 0.27, Ir2 0.16 μB. The net spin moment gives μ₀M = 0.32 T. The finest k-mesh has 6,561 points, with 99 empty bands and a smearing of 0.1 eV."]}, "run_times": {"this_calculation": ["r²SCAN single point with force-theorem magnetic anisotropy, 3 runs (12 atoms, 243 k-points, spin-polarised): from 43 s to 6.2 min (6,561-point k-mesh for the non-self-consistent bands) on 16 vCPUs (AMD EPYC), summing to 8.8 min.", "pymatgen, Ewald sums of magnetic dipoles: 1 s on 4 vCPUs (AMD EPYC).", "Together these used 2.4 vCPU-hours."]}}